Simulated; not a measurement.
{"formula": "Cu2CdF8", "space_group": "I422", "property": "spin–orbit splittings at the band edges", "method": {"name": "r²SCAN with spin–orbit coupling", "program": "dft", "known_error": "In our tests on 11 semiconductors with no atom heavier than tellurium, r²SCAN's split-off energies were typically 5% under the measured ones (in Carrier and Wei, arXiv:cond-mat/0403409), while its gaps are usually too narrow, and its spin splittings have had only one test against measurement (Sakano et al., arXiv:1205.3005)."}, "notes": ["The bands, and so the gap, were made self-consistent with spin–orbit coupling, with no atom moved.", "The remaining notes are on the crystal's structure and ground state.", "In our tests on oxides and fluorides of Cu or Ag that is beyond divalent, the gap in r²SCAN was typically 45 to 65% narrower than HSE06's, which may itself be too wide."], "caution": "Some of these results are doubtful; see the notes after them.", "values": {"r²SCAN_gap_without_the_coupling_eV": 1.69, "r²SCAN_gap_with_the_coupling_eV": 1.65, "valence_top_at": "Γ", "conduction_bottom_at": "Γ", "valence_spin_splitting_meV": 0, "valence_spin_splitting_coefficient_α_eV_Å": "under 0.05", "conduction_spin_splitting_meV": 2, "conduction_spin_splitting_coefficient_α_eV_Å": 0.11}, "structure": {"cell": {"a": 5.303, "c": 10.007}, "sites": [["Cu", "4d", 0, 0.5, 0.25], ["Cd", "2a", 0, 0, 0], ["F", "16k", 0.1624, 0.3257, 0.8722]], "relaxed_in": "r²SCAN", "starting_structure": "a calculated one, made by putting other elements into a structure from the Materials Project or the Crystallography Open Database and relaxing it with the learned potential PET-OMat"}, "ground_state": {"method": "r²SCAN", "program": "dft", "energy_above_hull_meV_per_atom": 85, "magnetic_order": "none"}, "notes_on_the_results": {"notes": ["r²SCAN's gap with the coupling, 1.65 eV, is well under HSE06's with spin–orbit coupling, 3.67, which can make the spin splittings many times too large.", "Without the coupling, neither edge is a threefold level that lies clear of the other bands, so no split-off energy is given.", "Spins at the valence edge: the band's two branches lie within 1 meV of each other. Near Γ they have no splitting that is linear in k, or one with a coefficient under 0.05 eV Å.", "Spins at the conduction edge: the band's two branches lie 1.5 meV apart. The edge lies 0.014 Å⁻¹ from Γ, where time reversal makes them meet, and under 1 meV lower than the band there. Near Γ they part by 2αk, with a linear coefficient α of 0.11 eV Å along [0 0 1] and next to nothing across it. The edge's offset is partly in a direction with less splitting, and parts the levels only as 0.007 Å⁻¹ would at the largest α. The spins keep mostly to one axis, along [0 0 1]. Their component along it makes up 100% of their squared length, with each direction of k weighted by its splitting squared. Rashba's pattern makes up 0% of the spins' squared length, with the same weights."]}, "run_times": {"this_property": ["r²SCAN+SOC single point with band energies (11 atoms, 75 k-points, with a search for the band edges over many further k-points): 16 s on 16 vCPUs (AMD EPYC)."]}}